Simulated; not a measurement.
{"formula": "Mg3Ni2IrIn3", "space_group": "P-62m", "property": "optical response and colour of a metal", "method": {"name": "r²SCAN", "program": "dft", "known_error": "In our tests on 21 metals, its reflectance near 633 nm missed the measured one by 4 percentage points in the median, but by 19 to 28 in copper, TiN and AuAl₂, and in an earlier test by 38 in VN."}, "notes": ["The spectrum is that of independent particles, without local fields or spin–orbit coupling. The free electrons' damping isn't calculated, but taken as 0.1 eV. The transitions between bands are smeared by 0.1 eV, and their lifetimes, which would smooth peaks and dips, are left out.", "A reflectance is a flat surface's at normal incidence, and the colour is that of its mirror reflection in daylight. They and ε are means over polarisations. The film is free-standing and has that mean ε, and the sunlight is AM1.5G. The sphere is far smaller than the wavelength, and a value for a range is a mean over photon energy. The dip is the lowest clear local minimum from 390 to 750 nm, and its place is only rough.", "The lowest plasmon is taken as the first energy at which ε₁ rises through zero with an ε₂ under 2, or under 5 if that zero is sharp. The strongest peak of energy loss can lie far higher. Over 8 eV ε₁ often grazes zero, so the plasmon can be many eV wide, and another zero could have counted. Its energy hasn't been tested against measurement."], "values": {"unscreened_plasma_energy_of_free_electrons_eV": 4.55, "least_unscreened_plasma_energy_over_polarisations_eV": 4.31, "polarisation_of_plasmon_and_onset": "none, as they are those of the mean ε", "lowest_plasmon_eV": 13.38, "interband_onset_eV": null, "reflectance_percent": {"450 nm": 49, "550 nm": 49, "633 nm": 56, "650 nm": 58}, "permittivity_at_633_nm": {"ε1": -4.0, "ε2": 15}, "dip_in_reflectance": {"wavelength_nm": 570, "reflectance_percent": 47}, "interband_ε2": {"0.5 eV": 68, "0.75 eV": 60, "1 eV": 34, "1.25 eV": 25, "1.5 eV": 23, "2 eV": 14, "3 eV": 18, "5 eV": 6.2}, "plasmonic_quality_−ε1/ε2_at_633_nm": 0.26, "colour_CIELAB": {"L*": 76, "a*": 1, "b*": 0, "C*": 1}, "sunlight_absorbed_by_an_opaque_piece_percent": 38, "daylight_through_a_10_nm_film_percent": 28, "width_of_hyperbolic_range_eV": 0.0, "absorption_of_a_small_sphere_in_water_um2_per_um3": {"400 to 700 nm": 16, "700 to 1350 nm": 4.9}, "mean_interband_ε2_from_800_to_2500_nm": 39}, "structure": {"cell": {"a": 7.534, "c": 3.12}, "sites": [["Mg", "3f", 0.2808, 0, 0], ["Ni", "2c", "1/3", "2/3", 0], ["Ir", "1b", 0, 0, 0.5], ["In", "3g", 0.6198, 0, 0.5]], "relaxed_in": "r²SCAN", "starting_structure": "a calculated one from the Alexandria database"}, "ground_state": {"method": "r²SCAN", "program": "dft", "energy_above_hull_meV_per_atom": 104, "magnetic_order": "none"}, "notes_on_the_results": {"notes": ["The free electrons' plasma energy is 4.55 eV (4.7 across c and 4.3 along c). The mean ε₁ first rises through zero at 2.11 eV, but with an ε₂ of 14 that is too damped to count as a plasmon. The lowest zero that is sharp, or has little loss, is the plasmon at 13.38 eV.", "Up to 8 eV, the mean ε₂ of the transitions between bands has a local peak of 19 at 3.2 eV. It is already over 1 at 0.3 eV, the lowest energy that is looked at, so no onset is given. A clear window, in which it stays under 1 just above the plasmon, is looked for only where the plasmon lies under 5 eV.", "Between 0.5 and 5 eV, a small sphere of it in water absorbs with its most prominent peak at 2.04 eV, where its cross-section for each volume is 16 μm² per μm³ and ε is −2.7 + 12i for the polarisation that absorbs most. By 5 eV that cross-section has risen further, to 84. The sphere's plasmon needs ε₁ near −3.5 and a small ε₂.", "From 2.27 eV to 2.83 eV, ε₁ is negative for one polarisation and positive for another, and that is the widest of several such stretches. But to count as hyperbolic it has to be larger in size than ε₂ in both, and no such range is 0.05 eV wide. Within that stretch it comes nearest at 2.49 eV, where ε is −1.7 + 15i across c and 2.4 + 21i along c."]}, "run_times": {"this_property": ["r²SCAN single point with independent-particle optics (9 atoms, 504 k-points, 124 bands, k·p interpolation between the k-points): 82 s on 4 vCPUs (Intel Xeon)."]}}